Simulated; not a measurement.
{"material": "amorphous Hf₀.₉Al₀.₁O₁.₁₉N₀.₅₁ on Ga₂AsP", "family": "amorphous insulators on silicon, germanium and other cubic channels", "design": {"channel": "Ga2AsP", "host": "Hf", "guest": "Al", "share": 0.1, "nitrogen": 0.3}, "what": "one cell of amorphous Hf₀.₉Al₀.₁O₁.₁₉N₀.₅₁", "formula": "Al4Hf35N20O46", "method": "Quenched from the melt with the learned potential PET-MAD, which also gave the vibrations, and relaxed with its cell in r²SCAN (our DFT code). The gap with vibrations is from one snapshot, so its difference from the gap at rest is noisy. A gap is at Γ. It passes over one filled level for every 20 anions, and up to as many empty ones that are spread over fewer than ten atoms. The optical permittivity is from r²SCAN in VASP.", "check_against_measurements": {"summary": "This method failed its check, against internal photoemission from one group on 12 channels and photoemission from seven groups on silicon. Between channels, a change in the insulator's conduction edge over the channel's valence edge was 0.68 eV off (root mean square), where 0.5 was allowed and predicting no change gives 0.70. A change of insulator was 0.69 eV off for electrons, against 0.64, and 0.87 for holes, against 0.92. Without silica, both were about twice as far off as predicting no change. Against internal photoemission, the conduction edges of insulators other than silica lay 0.5 eV too low on silicon, on average, and 0.5 eV too high on germanium. Barriers for holes were 0.7 eV too high on average, and Al₂O₃'s and HfO₂'s on silicon 0.9 to 2.3 eV too high. Nine of the alloy channels weren't compared, SiGe among them. The channel's gap, which the barrier for electrons subtracts, is unchecked, as are the density, the permittivity and the bonds.", "properties": {}}, "caveats": ["By our own rule, a cell is partly crystallised if its cations' strongest Bragg peak is over half a perfect crystal's. Glassy ones have 0.15 to 0.4 of it, and some lie between.", "The hybrid's gaps of these glasses can miss those of real films by about 2 eV either way. Silica's is 9.9 eV against a measured 8.9 (Afanas'ev and Stesmans, 2000)."], "quench_ps": 14.1, "partly_crystallised": false, "density_g_cm3": 9.102, "optical_permittivity_zz": 4.974, "gap_ev": {"r2scan": 3.285, "hse06": 4.131, "dielectric_dependent_pbe0": 4.48, "dielectric_dependent_pbe0_with_vibrations": 4.331}, "cations": {"Al": {"anions_around": 4.0, "median_bond_angstrom": 1.781}, "Hf": {"anions_around": 6.2, "median_bond_angstrom": 2.146}}, "largest_force_left_ev_angstrom": 0.054, "structure_from_learned_potential": {"lattice_angstrom": [[11.06, 0.0, 0.0], [0.0, 11.06, 0.0], [0.0, 0.0, 11.06]], "sites_fractional": [["O", 0.8244, 0.3977, 0.7018], ["O", 0.2245, 0.3394, 0.8719], ["O", 0.5605, 0.8987, 0.0576], ["O", 0.7782, 0.2329, 0.4896], ["N", 0.5572, 0.0323, 0.83], ["N", 0.5374, 0.8361, 0.6814], ["Hf", 0.5092, 0.7343, 0.156], ["Hf", 0.5899, 0.0265, 0.6374], ["Hf", 0.8642, 0.0161, 0.2326], ["O", 0.493, 0.3419, 0.6948], ["Hf", 0.1038, 0.4634, 0.7747], ["O", 0.6858, 0.7067, 0.1548], ["N", 0.9848, 0.4094, 0.9232], ["Hf", 0.3063, 0.4906, 0.2468], ["Hf", 0.8664, 0.5539, 0.5917], ["O", 0.2929, 0.3151, 0.5132], ["Hf", 0.1996, 0.9399, 0.7592], ["O", 0.2646, 0.8212, 0.1563], ["N", 0.7653, 0.9834, 0.6639], ["O", 0.7722, 0.0159, 0.0464], ["Hf", 0.5869, 0.0927, 0.1055], ["Hf", 0.4922, 0.863, 0.8754], ["Hf", 0.7164, 0.7863, 0.7253], ["O", 0.706, 0.4676, 0.5039], ["N", 0.9427, 0.4142, 0.4654], ["N", 0.4359, 0.6773, 0.9926], ["Hf", 0.489, 0.7907, 0.5013], ["O", 0.1368, 0.3923, 0.2753], ["O", 0.2274, 0.5865, 0.3873], ["N", 0.0481, 0.6252, 0.1803], ["Al", 0.2987, 0.6454, 0.746], ["O", 0.8271, 0.7521, 0.5712], ["O", 0.4953, 0.3891, 0.4441], ["N", 0.8675, 0.6563, 0.9813], ["Hf", 0.6269, 0.3011, 0.5645], ["N", 0.5339, 0.1547, 0.4907], ["Hf", 0.3879, 0.4507, 0.5949], ["N", 0.9144, 0.1889, 0.2717], ["O", 0.6848, 0.0287, 0.2585], ["Al", 0.7929, 0.7688, 0.4145], ["N", 0.0042, 0.1012, 0.5502], ["O", 0.7306, 0.6044, 0.7258], ["O", 0.0546, 0.0058, 0.1938], ["Hf", 0.039, 0.5341, 0.3596], ["Hf", 0.5339, 0.2324, 0.854], ["Hf", 0.3195, 0.2958, 0.0282], ["Al", 0.5747, 0.0446, 0.3696], ["N", 0.4468, 0.0648, 0.2626], ["O", 0.2598, 0.7704, 0.6606], ["N", 0.3808, 0.3283, 0.2072], ["Hf", 0.3081, 0.9406, 0.3056], ["O", 0.3274, 0.8738, 0.4742], ["Hf", 0.979, 0.7483, 0.8585], ["Hf", 0.0719, 0.2238, 0.8855], ["O", 0.9048, 0.1692, 0.8093], ["O", 0.2716, 0.0612, 0.6537], ["O", 0.2438, 0.5128, 0.0781], ["O", 0.1905, 0.6195, 0.8605], ["N", 0.082, 0.297, 0.6883], ["O", 0.0343, 0.643, 0.5121], ["O", 0.1326, 0.8343, 0.3569], ["O", 0.4377, 0.5717, 0.7622], ["Hf", 0.7652, 0.0632, 0.851], ["Hf", 0.2557, 0.7027, 0.0102], ["O", 0.7054, 0.47, 0.2538], ["O", 0.6231, 0.2515, 0.1908], ["O", 0.4486, 0.6086, 0.5087], ["O", 0.2331, 0.5313, 0.648], ["Hf", 0.5667, 0.4074, 0.1266], ["O", 0.9158, 0.4365, 0.1978], ["Hf", 0.8242, 0.5075, 0.8656], ["Hf", 0.0955, 0.1811, 0.2426], ["N", 0.8393, 0.8725, 0.8572], ["Hf", 0.1896, 0.7294, 0.4936], ["O", 0.6364, 0.7518, 0.8903], ["O", 0.8675, 0.6446, 0.3479], ["O", 0.6684, 0.1953, 0.7133], ["O", 0.4304, 0.1543, 0.9987], ["Hf", 0.0654, 0.437, 0.0895], ["O", 0.0913, 0.8042, 0.9904], ["N", 0.9669, 0.5912, 0.7495], ["Hf", 0.8282, 0.336, 0.3431], ["N", 0.1287, 0.2521, 0.0731], ["Hf", 0.5895, 0.5421, 0.385], ["O", 0.0417, 0.8664, 0.6977], ["O", 0.3092, 0.8478, 0.8776], ["O", 0.6731, 0.2029, 0.9581], ["O", 0.4526, 0.8156, 0.3048], ["O", 0.864, 0.9125, 0.3954], ["Hf", 0.9209, 0.9452, 0.576], ["Hf", 0.9113, 0.2477, 0.6324], ["Hf", 0.7537, 0.8255, 0.0187], ["Hf", 0.393, 0.222, 0.3653], ["O", 0.8843, 0.8311, 0.1627], ["Al", 0.51, 0.5461, 0.9064], ["O", 0.1361, 0.0588, 0.872], ["O", 0.6027, 0.9301, 0.4729], ["N", 0.228, 0.1241, 0.3712], ["O", 0.6634, 0.5003, 0.9718], ["Hf", 0.1753, 0.1758, 0.5586], ["Hf", 0.0687, 0.8119, 0.1808], ["O", 0.643, 0.7125, 0.4144], ["Hf", 0.8452, 0.6082, 0.1665], ["N", 0.467, 0.3891, 0.9598], ["N", 0.4803, 0.5573, 0.2265]]}, "structure_after_r2scan": {"lattice_angstrom": [[11.417, -0.111, 0.021], [-0.111, 11.009, -0.135], [0.021, -0.135, 10.702]], "sites_fractional": [["O", 0.8148, 0.3876, 0.6937], ["O", 0.2133, 0.3543, 0.8818], ["O", 0.5684, 0.8937, 0.0689], ["O", 0.7823, 0.2263, 0.4859], ["N", 0.5781, 0.0316, 0.8561], ["N", 0.537, 0.8383, 0.6875], ["Hf", 0.5196, 0.7273, 0.1619], ["Hf", 0.5916, 0.0245, 0.6408], ["Hf", 0.8575, 0.022, 0.2276], ["O", 0.5066, 0.3414, 0.7037], ["Hf", 0.1081, 0.4652, 0.7694], ["O", 0.6935, 0.7085, 0.164], ["N", 0.9826, 0.4111, 0.9229], ["Hf", 0.3108, 0.5037, 0.2552], ["Hf", 0.8685, 0.5575, 0.5809], ["O", 0.3077, 0.3051, 0.5134], ["Hf", 0.2051, 0.9401, 0.763], ["O", 0.2467, 0.8349, 0.1554], ["N", 0.7629, 0.9797, 0.6567], ["O", 0.7741, 0.0206, 0.0403], ["Hf", 0.5778, 0.0851, 0.1073], ["Hf", 0.4964, 0.8605, 0.8808], ["Hf", 0.7136, 0.7832, 0.7183], ["O", 0.7188, 0.458, 0.488], ["N", 0.9489, 0.4079, 0.4691], ["N", 0.4369, 0.6836, 0.9934], ["Hf", 0.4654, 0.7857, 0.5072], ["O", 0.1459, 0.4016, 0.2803], ["O", 0.2209, 0.6125, 0.3844], ["N", 0.0341, 0.6309, 0.1854], ["Al", 0.3059, 0.6347, 0.7381], ["O", 0.8357, 0.756, 0.5717], ["O", 0.5103, 0.3836, 0.4503], ["N", 0.8598, 0.655, 0.9777], ["Hf", 0.6412, 0.3003, 0.573], ["N", 0.5437, 0.1533, 0.4994], ["Hf", 0.4014, 0.4415, 0.5992], ["N", 0.9128, 0.1933, 0.267], ["O", 0.6837, 0.0323, 0.2585], ["Al", 0.7835, 0.768, 0.4155], ["N", 0.0105, 0.1012, 0.538], ["O", 0.7361, 0.6024, 0.7165], ["O", 0.0431, 0.0121, 0.1881], ["Hf", 0.0455, 0.5361, 0.358], ["Hf", 0.5386, 0.2355, 0.865], ["Hf", 0.3144, 0.2902, 0.0279], ["Al", 0.5741, 0.0429, 0.3716], ["N", 0.4481, 0.0529, 0.2615], ["O", 0.2917, 0.7619, 0.6503], ["N", 0.3709, 0.3336, 0.2066], ["Hf", 0.3037, 0.9463, 0.3033], ["O", 0.3167, 0.8832, 0.4733], ["Hf", 0.9718, 0.7394, 0.8579], ["Hf", 0.0651, 0.2259, 0.881], ["O", 0.9049, 0.1738, 0.8033], ["O", 0.2759, 0.0639, 0.6605], ["O", 0.241, 0.5383, 0.0909], ["O", 0.1965, 0.6261, 0.8533], ["N", 0.0899, 0.2943, 0.685], ["O", 0.0317, 0.6414, 0.5154], ["O", 0.1145, 0.8497, 0.3625], ["O", 0.4409, 0.5678, 0.7598], ["Hf", 0.7746, 0.0591, 0.8442], ["Hf", 0.2607, 0.7157, 0.0075], ["O", 0.709, 0.4607, 0.2365], ["O", 0.5815, 0.2425, 0.2337], ["O", 0.4515, 0.597, 0.5018], ["O", 0.243, 0.5147, 0.6451], ["Hf", 0.5637, 0.388, 0.1269], ["O", 0.9257, 0.4356, 0.203], ["Hf", 0.8193, 0.4974, 0.8578], ["Hf", 0.0906, 0.1817, 0.2446], ["N", 0.8438, 0.8703, 0.8471], ["Hf", 0.1696, 0.7539, 0.5043], ["O", 0.64, 0.7516, 0.8891], ["O", 0.8531, 0.6352, 0.3597], ["O", 0.67, 0.1914, 0.7282], ["O", 0.4215, 0.1505, 0.9945], ["Hf", 0.0714, 0.4406, 0.0875], ["O", 0.0904, 0.8003, 0.9825], ["N", 0.9658, 0.5824, 0.746], ["Hf", 0.8277, 0.3399, 0.3402], ["N", 0.1243, 0.2536, 0.0737], ["Hf", 0.5953, 0.5389, 0.385], ["O", 0.0702, 0.859, 0.6592], ["O", 0.3162, 0.8618, 0.8845], ["O", 0.6495, 0.2389, 0.0056], ["O", 0.4369, 0.7985, 0.3046], ["O", 0.8515, 0.9145, 0.3943], ["Hf", 0.9236, 0.9464, 0.5695], ["Hf", 0.9239, 0.2571, 0.6111], ["Hf", 0.755, 0.8243, 0.0184], ["Hf", 0.4086, 0.2239, 0.3576], ["O", 0.8836, 0.8359, 0.1587], ["Al", 0.5073, 0.5428, 0.9084], ["O", 0.1232, 0.056, 0.866], ["O", 0.5797, 0.9239, 0.4724], ["N", 0.2332, 0.1239, 0.3617], ["O", 0.6564, 0.4948, 0.9518], ["Hf", 0.1845, 0.1708, 0.5546], ["Hf", 0.0609, 0.8197, 0.1795], ["O", 0.6377, 0.7118, 0.4312], ["Hf", 0.845, 0.6025, 0.1687], ["N", 0.4555, 0.3892, 0.9621], ["N", 0.4904, 0.5489, 0.224]]}, "run_times": ["r²SCAN and HSE06 on the channel's crystal in our DFT code (8 atoms): 49 s on 16 vCPUs (AMD EPYC).", "melt, quench and vibrations of the glass with PET-MAD, 6 runs (105 atoms): 884 to 3,028 s each on 4 vCPUs (AMD EPYC, Intel Xeon).", "r²SCAN relaxation of the glass in our DFT code, 6 runs (105 atoms): 165 to 512 s each on 16 vCPUs (AMD EPYC, Intel Xeon).", "levels of the glass in our DFT code, once with HSE06 and twice with dielectric-dependent PBE0, 6 runs (105 atoms): 536 to 952 s each on 16 vCPUs (AMD EPYC, Intel Xeon).", "melt and quench of the insulator on the channel with PET-MAD, 10 runs (225 atoms): 1,006 to 1,425 s each on 16 vCPUs (AMD EPYC, Intel Xeon).", "r²SCAN relaxation of the stack in our DFT code, 10 runs (225 atoms): 273 to 801 s each on 16 vCPUs (AMD EPYC, Intel Xeon)."]}